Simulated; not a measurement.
{"material": "amorphous P₀.₉La₀.₁O₂.₄ on GaN", "family": "amorphous insulators on GaN and silicon carbide", "design": {"channel": "GaN", "host": "P", "guest": "La", "share": 0.1, "nitrogen": 0}, "what": "one periodic stack of amorphous P₀.₉La₀.₁O₂.₄ and GaN(0001), with two interfaces", "formula": "Ga120La3H18N120O86P29", "method": "Quenched from the melt with the learned potential PET-MAD, and partly relaxed in r²SCAN with the channel's inner planes held. The barriers use this stack's line-up, HSE06 edges for the channel, and dielectric-dependent PBE0 edges for the vibrating glass. The channel is two mirrored halves, whose backs are capped with hydrogen and face each other across a gap.", "check_against_measurements": {"summary": "Barriers for holes were compared with 18 photoemission values from three groups, mostly of simple oxides on GaN. A change of insulator within one group's values was 0.63 eV off, against 1.03 eV for predicting no change, but among the metal oxides alone it was hardly better than predicting no change. Barriers for electrons failed the same check (1.6 eV off, no better than no change), and oxynitrides, the interface's own dipole and the other properties are unchecked.", "properties": {"barrier for holes": {"bar": "missed, with an error in a change of 0.63 eV, where 0.5 was allowed and predicting no change gives 1.03", "least_change_taken_as_resolved": "0.65 eV"}}, "failed": {"barrier for electrons": "an error in a change of 1.63 eV, against a bar of 0.50 and 1.60 for predicting no change"}}, "known_limit": "Against 12 measured cases on GaN and SiC, ten of this method's conduction edges were within about 0.8 eV, as often high as low. MgO's was about 3 eV too low, and that of an oxide of Al and Ti 1.5 eV too high. So a change in the barrier for electrons between insulators was no better than predicting none.", "caveats": ["By our own rule, a cell is partly crystallised if its cations' strongest Bragg peak is over half a perfect crystal's. Glassy ones have 0.15 to 0.4 of it, and some lie between.", "The hybrid's gaps of these glasses can miss those of real films by about 2 eV either way. Silica's is 9.9 eV against a measured 8.9 (Afanas'ev and Stesmans, 2000), and MgO's barriers on GaN are 2.3 eV for holes and 0.1 for electrons, against a measured 1.2 and 2.8 (Supardan and colleagues, 2019)."], "quench_ps": 13.8, "partly_crystallised": false, "strongest_bragg_peak_of_the_cations": 0.213, "barriers_ev": {"electrons": 4.763, "holes": 0.702}, "r2scan_gap_at_one_k_point_ev": 1.019, "largest_force_left_ev_angstrom": 0.368, "structure_from_learned_potential": {"lattice_angstrom": [[9.567, 5.524, 0.0], [-9.567, 5.524, 0.0], [0.0, 0.0, 47.43]], "sites_fractional": [["Ga", 0.0003, 0.5006, 0.5914], ["Ga", 0.1659, 0.8308, 0.5915], ["Ga", 0.0008, 0.9993, 0.5902], ["Ga", 0.1666, 0.3311, 0.5901], ["Ga", 0.3346, 0.6667, 0.5901], ["Ga", 0.3363, 0.1688, 0.5913], ["Ga", 0.5012, 0.4974, 0.591], ["Ga", 0.6655, 0.8318, 0.5893], ["Ga", 0.5006, 0.9943, 0.5926], ["Ga", 0.666, 0.3327, 0.5898], ["Ga", 0.8348, 0.6652, 0.5913], ["Ga", 0.8354, 0.1651, 0.5914], ["N", 0.1676, 0.6656, 0.5776], ["N", 0.3345, 0.9987, 0.5799], ["N", 0.1695, 0.1652, 0.5773], ["N", 0.3341, 0.4983, 0.5785], ["N", 0.4996, 0.8323, 0.5761], ["N", 0.5001, 0.3321, 0.5762], ["N", 0.6684, 0.6646, 0.5784], ["N", 0.8329, 0.9981, 0.5773], ["N", 0.6669, 0.1634, 0.5794], ["N", 0.8332, 0.4983, 0.5775], ["N", 0.0006, 0.8334, 0.5778], ["N", 0.9999, 0.3348, 0.5779], ["Ga", 0.1667, 0.6665, 0.5367], ["Ga", 0.3337, 0.9998, 0.5375], ["Ga", 0.1675, 0.1664, 0.5364], ["Ga", 0.3337, 0.4998, 0.5368], ["Ga", 0.4998, 0.8336, 0.536], ["Ga", 0.4997, 0.3331, 0.536], ["Ga", 0.6671, 0.6661, 0.5368], ["Ga", 0.8333, 0.9999, 0.5364], ["Ga", 0.6666, 0.1657, 0.5372], ["Ga", 0.8335, 0.4999, 0.5366], ["Ga", 0.0001, 0.8334, 0.5367], ["Ga", 0.9998, 0.3339, 0.5367], ["N", 0.0, 0.5, 0.5233], ["N", 0.1667, 0.8333, 0.5233], ["N", 0.0, 0.0, 0.5233], ["N", 0.1667, 0.3333, 0.5233], ["N", 0.3333, 0.6667, 0.5233], ["N", 0.3333, 0.1667, 0.5233], ["N", 0.5, 0.5, 0.5233], ["N", 0.6667, 0.8333, 0.5233], ["N", 0.5, 0.0, 0.5233], ["N", 0.6667, 0.3333, 0.5233], ["N", 0.8333, 0.6667, 0.5233], ["N", 0.8333, 0.1667, 0.5233], ["Ga", 0.0, 0.5, 0.482], ["Ga", 0.1667, 0.8333, 0.482], ["Ga", 0.0, 0.0, 0.482], ["Ga", 0.1667, 0.3333, 0.482], ["Ga", 0.3333, 0.6667, 0.482], ["Ga", 0.3333, 0.1667, 0.482], ["Ga", 0.5, 0.5, 0.482], ["Ga", 0.6667, 0.8333, 0.482], ["Ga", 0.5, 0.0, 0.482], ["Ga", 0.6667, 0.3333, 0.482], ["Ga", 0.8333, 0.6667, 0.482], ["Ga", 0.8333, 0.1667, 0.482], ["N", 0.1667, 0.6667, 0.4685], ["N", 0.3333, 1.0, 0.4685], ["N", 0.1667, 0.1667, 0.4685], ["N", 0.3333, 0.5, 0.4685], ["N", 0.5, 0.8333, 0.4685], ["N", 0.5, 0.3333, 0.4685], ["N", 0.6667, 0.6667, 0.4685], ["N", 0.8333, 1.0, 0.4685], ["N", 0.6667, 0.1667, 0.4685], ["N", 0.8333, 0.5, 0.4685], ["N", 0.0, 0.8333, 0.4685], ["N", 1.0, 0.3333, 0.4685], ["Ga", 0.1667, 0.6667, 0.4273], ["Ga", 0.3333, 1.0, 0.4273], ["Ga", 0.1667, 0.1667, 0.4273], ["Ga", 0.3333, 0.5, 0.4273], ["Ga", 0.5, 0.8333, 0.4273], ["Ga", 0.5, 0.3333, 0.4273], ["Ga", 0.6667, 0.6667, 0.4273], ["Ga", 0.8333, 1.0, 0.4273], ["Ga", 0.6667, 0.1667, 0.4273], ["Ga", 0.8333, 0.5, 0.4273], ["Ga", 0.0, 0.8333, 0.4273], ["Ga", 1.0, 0.3333, 0.4273], ["N", 0.0, 0.5, 0.4138], ["N", 0.1667, 0.8333, 0.4138], ["N", 0.0, 0.0, 0.4138], ["N", 0.1667, 0.3333, 0.4138], ["N", 0.3333, 0.6667, 0.4138], ["N", 0.3333, 0.1667, 0.4138], ["N", 0.5, 0.5, 0.4138], ["N", 0.6667, 0.8333, 0.4138], ["N", 0.5, 0.0, 0.4138], ["N", 0.6667, 0.3333, 0.4138], ["N", 0.8333, 0.6667, 0.4138], ["N", 0.8333, 0.1667, 0.4138], ["Ga", 0.0, 0.5, 0.3725], ["Ga", 0.1667, 0.8333, 0.3725], ["Ga", 0.0, 0.0, 0.3725], ["Ga", 0.1667, 0.3333, 0.3725], ["Ga", 0.3333, 0.6667, 0.3725], ["Ga", 0.3333, 0.1667, 0.3725], ["Ga", 0.5, 0.5, 0.3725], ["Ga", 0.6667, 0.8333, 0.3725], ["Ga", 0.5, 0.0, 0.3725], ["Ga", 0.6667, 0.3333, 0.3725], ["Ga", 0.8333, 0.6667, 0.3725], ["Ga", 0.8333, 0.1667, 0.3725], ["N", 0.1667, 0.6667, 0.359], ["N", 0.3333, 1.0, 0.359], ["N", 0.1667, 0.1667, 0.359], ["N", 0.3333, 0.5, 0.359], ["N", 0.5, 0.8333, 0.359], ["N", 0.5, 0.3333, 0.359], ["N", 0.6667, 0.6667, 0.359], ["N", 0.8333, 1.0, 0.359], ["N", 0.6667, 0.1667, 0.359], ["N", 0.8333, 0.5, 0.359], ["N", 0.0, 0.8333, 0.359], ["N", 1.0, 0.3333, 0.359], ["H", 0.3333, 1.0, 0.3375], ["H", 0.1667, 0.1667, 0.3375], ["H", 0.3333, 0.5, 0.3375], ["H", 0.5, 0.8333, 0.3375], ["H", 0.6667, 0.6667, 0.3375], ["H", 0.6667, 0.1667, 0.3375], ["H", 0.8333, 0.5, 0.3375], ["H", 0.0, 0.8333, 0.3375], ["H", 1.0, 0.3333, 0.3375], ["Ga", 0.0044, 0.5023, 0.999], ["Ga", 0.1671, 0.8285, 0.9998], ["Ga", 0.9994, 0.9972, 0.0032], ["Ga", 0.1661, 0.3285, 0.0001], ["Ga", 0.3306, 0.665, 1.0], ["Ga", 0.3309, 0.1634, 0.0009], ["Ga", 0.5037, 0.5029, 0.9989], ["Ga", 0.6665, 0.8324, 0.0018], ["Ga", 0.5001, 0.9973, 0.0016], ["Ga", 0.6669, 0.3259, 0.9984], ["Ga", 0.8321, 0.6658, 0.9998], ["Ga", 0.832, 0.164, 0.0011], ["N", 0.1665, 0.6645, 0.0151], ["N", 0.3325, 0.9976, 0.0132], ["N", 0.1671, 0.1654, 0.0155], ["N", 0.3339, 0.4975, 0.0119], ["N", 0.4984, 0.8296, 0.0137], ["N", 0.5016, 0.3329, 0.0112], ["N", 0.667, 0.6651, 0.0147], ["N", 0.8327, 0.9986, 0.0143], ["N", 0.6663, 0.1648, 0.0151], ["N", 0.8322, 0.4969, 0.0113], ["N", 0.0001, 0.829, 0.0133], ["N", 0.0006, 0.3327, 0.0124], ["Ga", 0.1666, 0.6663, 0.0551], ["Ga", 0.3329, 0.9993, 0.0547], ["Ga", 0.1672, 0.1672, 0.0557], ["Ga", 0.3337, 0.4999, 0.0541], ["Ga", 0.4994, 0.8325, 0.0549], ["Ga", 0.5009, 0.3338, 0.0539], ["Ga", 0.6668, 0.6662, 0.0552], ["Ga", 0.833, 0.0, 0.0554], ["Ga", 0.6667, 0.1669, 0.0553], ["Ga", 0.8333, 0.4994, 0.0538], ["Ga", 0.0002, 0.832, 0.0548], ["Ga", 0.0004, 0.3338, 0.0543], ["N", 0.0, 0.5, 0.0683], ["N", 0.1667, 0.8333, 0.0683], ["N", 0.0, 0.0, 0.0683], ["N", 0.1667, 0.3333, 0.0683], ["N", 0.3333, 0.6667, 0.0683], ["N", 0.3333, 0.1667, 0.0683], ["N", 0.5, 0.5, 0.0683], ["N", 0.6667, 0.8333, 0.0683], ["N", 0.5, 0.0, 0.0683], ["N", 0.6667, 0.3333, 0.0683], ["N", 0.8333, 0.6667, 0.0683], ["N", 0.8333, 0.1667, 0.0683], ["Ga", 0.0, 0.5, 0.1095], ["Ga", 0.1667, 0.8333, 0.1095], ["Ga", 0.0, 0.0, 0.1095], ["Ga", 0.1667, 0.3333, 0.1095], ["Ga", 0.3333, 0.6667, 0.1095], ["Ga", 0.3333, 0.1667, 0.1095], ["Ga", 0.5, 0.5, 0.1095], ["Ga", 0.6667, 0.8333, 0.1095], ["Ga", 0.5, 0.0, 0.1095], ["Ga", 0.6667, 0.3333, 0.1095], ["Ga", 0.8333, 0.6667, 0.1095], ["Ga", 0.8333, 0.1667, 0.1095], ["N", 0.1667, 0.6667, 0.123], ["N", 0.3333, 1.0, 0.123], ["N", 0.1667, 0.1667, 0.123], ["N", 0.3333, 0.5, 0.123], ["N", 0.5, 0.8333, 0.123], ["N", 0.5, 0.3333, 0.123], ["N", 0.6667, 0.6667, 0.123], ["N", 0.8333, 1.0, 0.123], ["N", 0.6667, 0.1667, 0.123], ["N", 0.8333, 0.5, 0.123], ["N", 0.0, 0.8333, 0.123], ["N", 1.0, 0.3333, 0.123], ["Ga", 0.1667, 0.6667, 0.1643], ["Ga", 0.3333, 1.0, 0.1643], ["Ga", 0.1667, 0.1667, 0.1643], ["Ga", 0.3333, 0.5, 0.1643], ["Ga", 0.5, 0.8333, 0.1643], ["Ga", 0.5, 0.3333, 0.1643], ["Ga", 0.6667, 0.6667, 0.1643], ["Ga", 0.8333, 1.0, 0.1643], ["Ga", 0.6667, 0.1667, 0.1643], ["Ga", 0.8333, 0.5, 0.1643], ["Ga", 0.0, 0.8333, 0.1643], ["Ga", 1.0, 0.3333, 0.1643], ["N", 0.0, 0.5, 0.1778], ["N", 0.1667, 0.8333, 0.1778], ["N", 0.0, 0.0, 0.1778], ["N", 0.1667, 0.3333, 0.1778], ["N", 0.3333, 0.6667, 0.1778], ["N", 0.3333, 0.1667, 0.1778], ["N", 0.5, 0.5, 0.1778], ["N", 0.6667, 0.8333, 0.1778], ["N", 0.5, 0.0, 0.1778], ["N", 0.6667, 0.3333, 0.1778], ["N", 0.8333, 0.6667, 0.1778], ["N", 0.8333, 0.1667, 0.1778], ["Ga", 0.0, 0.5, 0.219], ["Ga", 0.1667, 0.8333, 0.219], ["Ga", 0.0, 0.0, 0.219], ["Ga", 0.1667, 0.3333, 0.219], ["Ga", 0.3333, 0.6667, 0.219], ["Ga", 0.3333, 0.1667, 0.219], ["Ga", 0.5, 0.5, 0.219], ["Ga", 0.6667, 0.8333, 0.219], ["Ga", 0.5, 0.0, 0.219], ["Ga", 0.6667, 0.3333, 0.219], ["Ga", 0.8333, 0.6667, 0.219], ["Ga", 0.8333, 0.1667, 0.219], ["N", 0.1667, 0.6667, 0.2325], ["N", 0.3333, 1.0, 0.2325], ["N", 0.1667, 0.1667, 0.2325], ["N", 0.3333, 0.5, 0.2325], ["N", 0.5, 0.8333, 0.2325], ["N", 0.5, 0.3333, 0.2325], ["N", 0.6667, 0.6667, 0.2325], ["N", 0.8333, 1.0, 0.2325], ["N", 0.6667, 0.1667, 0.2325], ["N", 0.8333, 0.5, 0.2325], ["N", 0.0, 0.8333, 0.2325], ["N", 1.0, 0.3333, 0.2325], ["H", 0.3333, 1.0, 0.254], ["H", 0.1667, 0.1667, 0.254], ["H", 0.3333, 0.5, 0.254], ["H", 0.5, 0.8333, 0.254], ["H", 0.6667, 0.6667, 0.254], ["H", 0.6667, 0.1667, 0.254], ["H", 0.8333, 0.5, 0.254], ["H", 0.0, 0.8333, 0.254], ["H", 1.0, 0.3333, 0.254], ["O", 0.3634, 0.688, 0.6287], ["P", 0.907, 0.6037, 0.7002], ["O", 0.9769, 0.2861, 0.7095], ["O", 0.1601, 0.2114, 0.7144], ["O", 0.2501, 0.3522, 0.8365], ["O", 0.6723, 0.8139, 0.9629], ["O", 0.9674, 0.54, 0.7191], ["P", 0.6628, 0.1415, 0.9517], ["O", 0.8888, 0.7115, 0.7156], ["P", 0.4996, 0.8145, 0.6393], ["O", 0.1334, 0.7992, 0.63], ["O", 0.4528, 0.7688, 0.8302], ["P", 0.2294, 0.1524, 0.8945], ["O", 0.3166, 0.3192, 0.7853], ["O", 0.1147, 0.0457, 0.8731], ["O", 0.3727, 0.0195, 0.7898], ["O", 0.2001, 0.0394, 0.8192], ["P", 0.7213, 0.8105, 0.8926], ["O", 0.5163, 0.6011, 0.6973], ["P", 0.6836, 0.6845, 0.7733], ["O", 0.5184, 0.3396, 0.6723], ["O", 0.9412, 0.1539, 0.8627], ["O", 0.6025, 0.3611, 0.721], ["La", 0.2811, 0.7369, 0.8721], ["O", 0.48, 0.4307, 0.8635], ["P", 0.647, 0.1192, 0.7618], ["O", 0.4463, 0.5454, 0.8127], ["O", 0.7249, 0.9433, 0.9049], ["O", 0.5025, 0.9512, 0.6311], ["O", 0.7883, 0.6502, 0.7836], ["O", 0.9358, 0.2857, 0.8186], ["P", 0.1733, 0.6687, 0.9493], ["O", 0.935, 0.4949, 0.7987], ["O", 0.16, 0.2838, 0.9614], ["O", 0.5419, 0.5491, 0.9598], ["O", 0.1531, 0.7984, 0.8049], ["O", 0.407, 0.6981, 0.7792], ["O", 0.8454, 0.0415, 0.7264], ["O", 0.5027, 0.7985, 0.6719], ["O", 0.8051, 0.6809, 0.9609], ["O", 0.6382, 0.3327, 0.6283], ["P", 0.9062, 0.205, 0.7367], ["P", 0.6194, 0.0064, 0.895], ["O", 0.884, 0.855, 0.8892], ["O", 0.0037, 0.0306, 0.6286], ["O", 0.9993, 0.5348, 0.63], ["O", 0.5302, 0.0139, 0.9632], ["O", 0.6644, 0.9796, 0.7635], ["La", 0.0104, 0.7101, 0.7616], ["O", 0.2393, 0.8982, 0.7455], ["O", 0.2877, 0.1478, 0.9624], ["O", 0.3399, 0.9409, 0.8411], ["O", 0.507, 0.4667, 0.6295], ["O", 0.3042, 0.668, 0.9618], ["P", 0.3453, 0.4228, 0.8664], ["P", 0.0006, 0.6679, 0.6404], ["O", 0.6797, 0.7009, 0.9182], ["O", 0.3207, 0.54, 0.8738], ["P", 0.6464, 0.3416, 0.6922], ["P", 0.109, 0.2811, 0.6944], ["O", 0.1701, 0.7989, 0.9616], ["P", 0.2667, 0.9376, 0.8148], ["O", 0.0725, 0.5203, 0.8451], ["O", 0.5933, 0.8387, 0.7197], ["O", 0.7969, 0.1472, 0.9627], ["O", 0.6573, 0.0772, 0.868], ["O", 0.1777, 0.672, 0.9178], ["O", 0.6642, 0.191, 0.7881], ["P", 0.3538, 0.0328, 0.7564], ["O", 0.8691, 0.6686, 0.6298], ["O", 0.6666, 0.2257, 0.6842], ["O", 0.3546, 0.1624, 0.749], ["O", 0.9831, 0.2379, 0.7629], ["O", 0.0403, 0.5354, 0.9609], ["O", 0.6411, 0.759, 0.798], ["O", 0.5589, 0.5783, 0.7583], ["O", 0.0662, 0.7943, 0.8729], ["O", 0.1359, 0.2961, 0.6281], ["O", 0.2834, 0.5003, 0.744], ["P", 0.1529, 0.1455, 0.9536], ["O", 0.6286, 0.8135, 0.6274], ["O", 0.2081, 0.4713, 0.7958], ["O", 0.7613, 0.2043, 0.738], ["O", 0.0333, 0.1243, 0.8159], ["O", 0.6624, 0.1255, 0.9193], ["P", 0.0058, 0.1637, 0.6388], ["O", 0.7446, 0.8249, 0.6808], ["P", 0.6745, 0.6856, 0.9513], ["P", 0.2593, 0.5716, 0.7676], ["O", 0.1313, 0.1197, 0.9212], ["O", 0.21, 0.4172, 0.6828], ["O", 0.0139, 0.1631, 0.6714], ["O", 0.3513, 0.1373, 0.8974], ["O", 0.0009, 0.9225, 0.7843], ["P", 0.3023, 0.4062, 0.8066], ["O", 0.8719, 0.1633, 0.6297], ["O", 0.0204, 0.0185, 0.9647], ["O", 0.2401, 0.2938, 0.8862], ["O", 0.4748, 0.8859, 0.9006], ["O", 0.7642, 0.8238, 0.7532], ["P", 0.5085, 0.3348, 0.6395], ["O", 0.0094, 0.6774, 0.6731], ["O", 0.9563, 0.8875, 0.8376], ["O", 0.1631, 0.624, 0.7637], ["O", 0.504, 0.0527, 0.7458], ["O", 0.774, 0.4925, 0.6828], ["O", 0.3732, 0.2027, 0.6301], ["La", 0.3994, 0.3822, 0.7285], ["P", 0.9863, 0.4406, 0.821], ["P", 0.715, 0.9179, 0.7399], ["O", 0.6382, 0.7473, 0.8677], ["P", 0.0081, 0.8866, 0.8688], ["O", 0.7745, 0.025, 0.8191], ["P", 0.0439, 0.9929, 0.8117], ["P", 0.4863, 0.702, 0.8075], ["O", 0.6641, 0.2778, 0.9599], ["P", 0.8999, 0.1315, 0.8331], ["P", 0.5995, 0.7512, 0.6901]]}, "structure_after_r2scan": {"lattice_angstrom": [[9.567, 5.524, 0.0], [-9.567, 5.524, 0.0], [0.0, 0.0, 47.43]], "sites_fractional": [["Ga", 0.0004, 0.5023, 0.5917], ["Ga", 0.1657, 0.8319, 0.5922], ["Ga", 0.0006, 0.0013, 0.5913], ["Ga", 0.1666, 0.3325, 0.59], ["Ga", 0.3346, 0.6676, 0.5901], ["Ga", 0.3372, 0.1709, 0.5919], ["Ga", 0.5009, 0.499, 0.5908], ["Ga", 0.6657, 0.8336, 0.5903], ["Ga", 0.5001, 0.9954, 0.5927], ["Ga", 0.6664, 0.3349, 0.5903], ["Ga", 0.8349, 0.6666, 0.5921], ["Ga", 0.8353, 0.1672, 0.5911], ["N", 0.1679, 0.6674, 0.5778], ["N", 0.3341, 1.0, 0.5801], ["N", 0.1696, 0.1657, 0.5776], ["N", 0.3339, 0.4995, 0.5782], ["N", 0.5003, 0.8338, 0.5761], ["N", 0.5003, 0.3335, 0.5762], ["N", 0.6689, 0.6668, 0.5787], ["N", 0.833, 0.9993, 0.5775], ["N", 0.6662, 0.1651, 0.5795], ["N", 0.8334, 0.5002, 0.5777], ["N", 0.0006, 0.8353, 0.5783], ["N", 0.0003, 0.337, 0.5777], ["Ga", 0.1667, 0.6668, 0.5369], ["Ga", 0.3334, 1.0, 0.5378], ["Ga", 0.1674, 0.1661, 0.5368], ["Ga", 0.3335, 0.5, 0.5368], ["Ga", 0.5001, 0.8338, 0.5361], ["Ga", 0.4997, 0.3331, 0.5361], ["Ga", 0.6674, 0.6667, 0.5371], ["Ga", 0.8334, 0.9998, 0.5367], ["Ga", 0.6663, 0.166, 0.5374], ["Ga", 0.8335, 0.5002, 0.5368], ["Ga", 0.0001, 0.8338, 0.5372], ["Ga", 0.9999, 0.3344, 0.5368], ["N", 0.0, 0.5, 0.5233], ["N", 0.1667, 0.8333, 0.5233], ["N", 0.0, 0.0, 0.5233], ["N", 0.1667, 0.3333, 0.5233], ["N", 0.3333, 0.6667, 0.5233], ["N", 0.3333, 0.1667, 0.5233], ["N", 0.5, 0.5, 0.5233], ["N", 0.6667, 0.8333, 0.5233], ["N", 0.5, 0.0, 0.5233], ["N", 0.6667, 0.3333, 0.5233], ["N", 0.8333, 0.6667, 0.5233], ["N", 0.8333, 0.1667, 0.5233], ["Ga", 0.0, 0.5, 0.482], ["Ga", 0.1667, 0.8333, 0.482], ["Ga", 0.0, 0.0, 0.482], ["Ga", 0.1667, 0.3333, 0.482], ["Ga", 0.3333, 0.6667, 0.482], ["Ga", 0.3333, 0.1667, 0.482], ["Ga", 0.5, 0.5, 0.482], ["Ga", 0.6667, 0.8333, 0.482], ["Ga", 0.5, 0.0, 0.482], ["Ga", 0.6667, 0.3333, 0.482], ["Ga", 0.8333, 0.6667, 0.482], ["Ga", 0.8333, 0.1667, 0.482], ["N", 0.1667, 0.6667, 0.4685], ["N", 0.3333, 1.0, 0.4685], ["N", 0.1667, 0.1667, 0.4685], ["N", 0.3333, 0.5, 0.4685], ["N", 0.5, 0.8333, 0.4685], ["N", 0.5, 0.3333, 0.4685], ["N", 0.6667, 0.6667, 0.4685], ["N", 0.8333, 1.0, 0.4685], ["N", 0.6667, 0.1667, 0.4685], ["N", 0.8333, 0.5, 0.4685], ["N", 0.0, 0.8333, 0.4685], ["N", 1.0, 0.3333, 0.4685], ["Ga", 0.1667, 0.6667, 0.4273], ["Ga", 0.3333, 1.0, 0.4273], ["Ga", 0.1667, 0.1667, 0.4273], ["Ga", 0.3333, 0.5, 0.4273], ["Ga", 0.5, 0.8333, 0.4273], ["Ga", 0.5, 0.3333, 0.4273], ["Ga", 0.6667, 0.6667, 0.4273], ["Ga", 0.8333, 1.0, 0.4273], ["Ga", 0.6667, 0.1667, 0.4273], ["Ga", 0.8333, 0.5, 0.4273], ["Ga", 0.0, 0.8333, 0.4273], ["Ga", 1.0, 0.3333, 0.4273], ["N", 0.0, 0.5, 0.4138], ["N", 0.1667, 0.8333, 0.4138], ["N", 0.0, 0.0, 0.4138], ["N", 0.1667, 0.3333, 0.4138], ["N", 0.3333, 0.6667, 0.4138], ["N", 0.3333, 0.1667, 0.4138], ["N", 0.5, 0.5, 0.4138], ["N", 0.6667, 0.8333, 0.4138], ["N", 0.5, 0.0, 0.4138], ["N", 0.6667, 0.3333, 0.4138], ["N", 0.8333, 0.6667, 0.4138], ["N", 0.8333, 0.1667, 0.4138], ["Ga", 0.0, 0.5, 0.3725], ["Ga", 0.1667, 0.8333, 0.3725], ["Ga", 0.0, 0.0, 0.3725], ["Ga", 0.1667, 0.3333, 0.3725], ["Ga", 0.3333, 0.6667, 0.3725], ["Ga", 0.3333, 0.1667, 0.3725], ["Ga", 0.5, 0.5, 0.3725], ["Ga", 0.6667, 0.8333, 0.3725], ["Ga", 0.5, 0.0, 0.3725], ["Ga", 0.6667, 0.3333, 0.3725], ["Ga", 0.8333, 0.6667, 0.3725], ["Ga", 0.8333, 0.1667, 0.3725], ["N", 0.1667, 0.6667, 0.359], ["N", 0.3333, 1.0, 0.359], ["N", 0.1667, 0.1667, 0.359], ["N", 0.3333, 0.5, 0.359], ["N", 0.5, 0.8333, 0.359], ["N", 0.5, 0.3333, 0.359], ["N", 0.6667, 0.6667, 0.359], ["N", 0.8333, 1.0, 0.359], ["N", 0.6667, 0.1667, 0.359], ["N", 0.8333, 0.5, 0.359], ["N", 0.0, 0.8333, 0.359], ["N", 1.0, 0.3333, 0.359], ["H", 0.3333, 1.0, 0.3375], ["H", 0.1667, 0.1667, 0.3375], ["H", 0.3333, 0.5, 0.3375], ["H", 0.5, 0.8333, 0.3375], ["H", 0.6667, 0.6667, 0.3375], ["H", 0.6667, 0.1667, 0.3375], ["H", 0.8333, 0.5, 0.3375], ["H", 0.0, 0.8333, 0.3375], ["H", 1.0, 0.3333, 0.3375], ["Ga", 0.0038, 0.5039, 0.9991], ["Ga", 0.1666, 0.8303, 0.0], ["Ga", 0.9988, 0.9989, 0.0035], ["Ga", 0.1659, 0.3305, 0.0003], ["Ga", 0.3297, 0.667, 0.9996], ["Ga", 0.3304, 0.1651, 0.001], ["Ga", 0.5045, 0.5061, 0.9981], ["Ga", 0.6665, 0.8341, 0.0017], ["Ga", 0.5003, 0.9997, 0.0013], ["Ga", 0.6667, 0.3284, 0.9987], ["Ga", 0.8322, 0.6681, 0.9996], ["Ga", 0.8312, 0.1658, 0.0009], ["N", 0.1662, 0.6661, 0.0153], ["N", 0.3327, 0.9995, 0.0133], ["N", 0.1669, 0.1672, 0.0158], ["N", 0.3346, 0.4999, 0.0117], ["N", 0.4981, 0.8315, 0.0135], ["N", 0.5012, 0.3355, 0.0112], ["N", 0.6669, 0.6668, 0.0147], ["N", 0.8321, 0.0006, 0.0144], ["N", 0.6662, 0.1668, 0.0153], ["N", 0.8321, 0.4992, 0.0115], ["N", 0.9998, 0.8309, 0.0135], ["N", 0.0001, 0.3342, 0.0125], ["Ga", 0.1666, 0.6665, 0.0552], ["Ga", 0.333, 0.9996, 0.0546], ["Ga", 0.1671, 0.1673, 0.0558], ["Ga", 0.334, 0.5003, 0.0539], ["Ga", 0.4993, 0.8328, 0.0547], ["Ga", 0.5007, 0.3343, 0.0537], ["Ga", 0.6667, 0.6663, 0.055], ["Ga", 0.8328, 0.0003, 0.0553], ["Ga", 0.6666, 0.167, 0.0553], ["Ga", 0.8333, 0.4998, 0.0537], ["Ga", 0.0, 0.8321, 0.0548], ["Ga", 0.0002, 0.3339, 0.0542], ["N", 0.0, 0.5, 0.0683], ["N", 0.1667, 0.8333, 0.0683], ["N", 0.0, 0.0, 0.0683], ["N", 0.1667, 0.3333, 0.0683], ["N", 0.3333, 0.6667, 0.0683], ["N", 0.3333, 0.1667, 0.0683], ["N", 0.5, 0.5, 0.0683], ["N", 0.6667, 0.8333, 0.0683], ["N", 0.5, 0.0, 0.0683], ["N", 0.6667, 0.3333, 0.0683], ["N", 0.8333, 0.6667, 0.0683], ["N", 0.8333, 0.1667, 0.0683], ["Ga", 0.0, 0.5, 0.1095], ["Ga", 0.1667, 0.8333, 0.1095], ["Ga", 0.0, 0.0, 0.1095], ["Ga", 0.1667, 0.3333, 0.1095], ["Ga", 0.3333, 0.6667, 0.1095], ["Ga", 0.3333, 0.1667, 0.1095], ["Ga", 0.5, 0.5, 0.1095], ["Ga", 0.6667, 0.8333, 0.1095], ["Ga", 0.5, 0.0, 0.1095], ["Ga", 0.6667, 0.3333, 0.1095], ["Ga", 0.8333, 0.6667, 0.1095], ["Ga", 0.8333, 0.1667, 0.1095], ["N", 0.1667, 0.6667, 0.123], ["N", 0.3333, 1.0, 0.123], ["N", 0.1667, 0.1667, 0.123], ["N", 0.3333, 0.5, 0.123], ["N", 0.5, 0.8333, 0.123], ["N", 0.5, 0.3333, 0.123], ["N", 0.6667, 0.6667, 0.123], ["N", 0.8333, 1.0, 0.123], ["N", 0.6667, 0.1667, 0.123], ["N", 0.8333, 0.5, 0.123], ["N", 0.0, 0.8333, 0.123], ["N", 1.0, 0.3333, 0.123], ["Ga", 0.1667, 0.6667, 0.1643], ["Ga", 0.3333, 1.0, 0.1643], ["Ga", 0.1667, 0.1667, 0.1643], ["Ga", 0.3333, 0.5, 0.1643], ["Ga", 0.5, 0.8333, 0.1643], ["Ga", 0.5, 0.3333, 0.1643], ["Ga", 0.6667, 0.6667, 0.1643], ["Ga", 0.8333, 1.0, 0.1643], ["Ga", 0.6667, 0.1667, 0.1643], ["Ga", 0.8333, 0.5, 0.1643], ["Ga", 0.0, 0.8333, 0.1643], ["Ga", 1.0, 0.3333, 0.1643], ["N", 0.0, 0.5, 0.1778], ["N", 0.1667, 0.8333, 0.1778], ["N", 0.0, 0.0, 0.1778], ["N", 0.1667, 0.3333, 0.1778], ["N", 0.3333, 0.6667, 0.1778], ["N", 0.3333, 0.1667, 0.1778], ["N", 0.5, 0.5, 0.1778], ["N", 0.6667, 0.8333, 0.1778], ["N", 0.5, 0.0, 0.1778], ["N", 0.6667, 0.3333, 0.1778], ["N", 0.8333, 0.6667, 0.1778], ["N", 0.8333, 0.1667, 0.1778], ["Ga", 0.0, 0.5, 0.219], ["Ga", 0.1667, 0.8333, 0.219], ["Ga", 0.0, 0.0, 0.219], ["Ga", 0.1667, 0.3333, 0.219], ["Ga", 0.3333, 0.6667, 0.219], ["Ga", 0.3333, 0.1667, 0.219], ["Ga", 0.5, 0.5, 0.219], ["Ga", 0.6667, 0.8333, 0.219], ["Ga", 0.5, 0.0, 0.219], ["Ga", 0.6667, 0.3333, 0.219], ["Ga", 0.8333, 0.6667, 0.219], ["Ga", 0.8333, 0.1667, 0.219], ["N", 0.1667, 0.6667, 0.2325], ["N", 0.3333, 1.0, 0.2325], ["N", 0.1667, 0.1667, 0.2325], ["N", 0.3333, 0.5, 0.2325], ["N", 0.5, 0.8333, 0.2325], ["N", 0.5, 0.3333, 0.2325], ["N", 0.6667, 0.6667, 0.2325], ["N", 0.8333, 1.0, 0.2325], ["N", 0.6667, 0.1667, 0.2325], ["N", 0.8333, 0.5, 0.2325], ["N", 0.0, 0.8333, 0.2325], ["N", 1.0, 0.3333, 0.2325], ["H", 0.3333, 1.0, 0.254], ["H", 0.1667, 0.1667, 0.254], ["H", 0.3333, 0.5, 0.254], ["H", 0.5, 0.8333, 0.254], ["H", 0.6667, 0.6667, 0.254], ["H", 0.6667, 0.1667, 0.254], ["H", 0.8333, 0.5, 0.254], ["H", 0.0, 0.8333, 0.254], ["H", 1.0, 0.3333, 0.254], ["O", 0.3647, 0.6884, 0.6284], ["P", 0.9106, 0.6267, 0.7025], ["O", 0.9591, 0.2995, 0.709], ["O", 0.1888, 0.2981, 0.7074], ["O", 0.3043, 0.361, 0.8426], ["O", 0.6747, 0.8198, 0.963], ["O", 0.9518, 0.5475, 0.722], ["P", 0.6621, 0.1483, 0.9515], ["O", 0.9224, 0.7525, 0.7167], ["P", 0.4969, 0.8174, 0.6397], ["O", 0.1328, 0.8003, 0.6307], ["O", 0.4607, 0.7952, 0.8343], ["P", 0.2342, 0.1741, 0.8959], ["O", 0.372, 0.3483, 0.7911], ["O", 0.1242, 0.0759, 0.873], ["O", 0.369, 0.0331, 0.7904], ["O", 0.2025, 0.0632, 0.8197], ["P", 0.7289, 0.8278, 0.8927], ["O", 0.4645, 0.5931, 0.7007], ["P", 0.6795, 0.7136, 0.7743], ["O", 0.5205, 0.355, 0.6723], ["O", 0.9496, 0.1936, 0.8615], ["O", 0.5863, 0.3705, 0.7223], ["La", 0.2725, 0.7543, 0.8719], ["O", 0.4995, 0.4784, 0.8799], ["P", 0.6381, 0.1371, 0.7628], ["O", 0.4694, 0.576, 0.8191], ["O", 0.7159, 0.9496, 0.9061], ["O", 0.4959, 0.9519, 0.6311], ["O", 0.7856, 0.6815, 0.7844], ["O", 0.9372, 0.3183, 0.8169], ["P", 0.1691, 0.6715, 0.9494], ["O", 0.8782, 0.5102, 0.8083], ["O", 0.158, 0.2859, 0.962], ["O", 0.5449, 0.5566, 0.9593], ["O", 0.149, 0.8181, 0.8071], ["O", 0.3828, 0.6968, 0.7859], ["O", 0.8184, 0.0526, 0.7233], ["O", 0.4926, 0.8029, 0.6722], ["O", 0.8071, 0.6863, 0.961], ["O", 0.6422, 0.3448, 0.6286], ["P", 0.8942, 0.2144, 0.7358], ["P", 0.6145, 0.0146, 0.8948], ["O", 0.8951, 0.8901, 0.8907], ["O", 0.9979, 0.0331, 0.6299], ["O", 0.9969, 0.5366, 0.63], ["O", 0.5296, 0.0203, 0.963], ["O", 0.6493, 0.994, 0.763], ["La", 0.005, 0.7138, 0.7656], ["O", 0.2404, 0.8867, 0.7482], ["O", 0.284, 0.1484, 0.9629], ["O", 0.34, 0.9638, 0.8421], ["O", 0.5037, 0.4718, 0.6292], ["O", 0.3007, 0.6708, 0.9617], ["P", 0.3595, 0.4506, 0.8734], ["P", 0.9997, 0.6688, 0.6413], ["O", 0.6908, 0.7151, 0.918], ["O", 0.3121, 0.5553, 0.8736], ["P", 0.6473, 0.3699, 0.6941], ["P", 0.094, 0.3272, 0.6899], ["O", 0.1662, 0.8012, 0.9621], ["P", 0.265, 0.9584, 0.816], ["O", 0.0666, 0.5445, 0.8455], ["O", 0.5704, 0.8399, 0.7208], ["O", 0.7957, 0.1528, 0.9626], ["O", 0.6561, 0.0844, 0.8678], ["O", 0.1713, 0.6758, 0.9181], ["O", 0.6516, 0.2033, 0.7895], ["P", 0.3403, 0.0327, 0.7572], ["O", 0.8689, 0.6718, 0.6307], ["O", 0.6899, 0.2701, 0.6858], ["O", 0.3115, 0.1448, 0.7488], ["O", 0.9786, 0.2332, 0.7605], ["O", 0.037, 0.5374, 0.9611], ["O", 0.6354, 0.7908, 0.7979], ["O", 0.5533, 0.605, 0.7599], ["O", 0.0687, 0.8219, 0.8733], ["O", 0.1377, 0.2961, 0.6278], ["O", 0.2629, 0.5039, 0.7503], ["P", 0.1497, 0.1471, 0.954], ["O", 0.6303, 0.8228, 0.6285], ["O", 0.2244, 0.4569, 0.8034], ["O", 0.7574, 0.2266, 0.7403], ["O", 0.0445, 0.1572, 0.8157], ["O", 0.6615, 0.1366, 0.9192], ["P", 0.0037, 0.1697, 0.6392], ["O", 0.7119, 0.7907, 0.6849], ["P", 0.6783, 0.6932, 0.9507], ["P", 0.2387, 0.5562, 0.777], ["O", 0.1288, 0.1223, 0.9219], ["O", 0.1343, 0.4511, 0.6731], ["O", 0.0092, 0.1793, 0.6715], ["O", 0.3569, 0.1604, 0.8988], ["O", 0.0023, 0.9454, 0.7851], ["P", 0.3423, 0.4236, 0.8129], ["O", 0.8716, 0.171, 0.6291], ["O", 0.0168, 0.0207, 0.9651], ["O", 0.243, 0.3177, 0.8915], ["O", 0.4686, 0.8996, 0.9011], ["O", 0.7577, 0.8473, 0.753], ["P", 0.511, 0.3437, 0.6398], ["O", 0.0076, 0.6744, 0.6738], ["O", 0.9591, 0.9188, 0.8385], ["O", 0.1187, 0.5799, 0.7797], ["O", 0.4973, 0.0784, 0.7459], ["O", 0.7632, 0.5308, 0.6875], ["O", 0.3781, 0.2082, 0.6305], ["La", 0.3878, 0.387, 0.7365], ["P", 0.9619, 0.4637, 0.8238], ["P", 0.6969, 0.9306, 0.7392], ["O", 0.6567, 0.7659, 0.8667], ["P", 0.0139, 0.9169, 0.8691], ["O", 0.7852, 0.0551, 0.8179], ["P", 0.047, 0.0203, 0.812], ["P", 0.4862, 0.7233, 0.8114], ["O", 0.6637, 0.2839, 0.9603], ["P", 0.9083, 0.1651, 0.8319], ["P", 0.5671, 0.7385, 0.6931]]}, "definitions": "The barrier for holes is the channel's valence edge less the insulator's, and that for electrons is the insulator's conduction edge less the channel's. By our own rule, the glass's valence edge passes over one filled level for every 20 anions, which in oxides usually puts it 0.2 to 0.7 eV under the highest, and with nitrogen can put it further. Its conduction edge passes over up to as many empty levels that are spread over fewer than ten atoms.", "run_times": ["r²SCAN and HSE06 on the channel's crystal (4 atoms): 11 s on 16 vCPUs (Intel Xeon).", "melt, quench and vibrations of the glass with PET-MAD, 6 runs (109 atoms): 1,582 to 3,627 s each on 4 vCPUs (AMD EPYC).", "r²SCAN relaxation of the glass in the DFT code, 6 runs (109 atoms): 420 to 854 s each on 16 vCPUs (AMD EPYC, Intel Xeon).", "levels of the glass in the DFT code, once with HSE06 and twice with dielectric-dependent PBE0, 6 runs (109 atoms): 390 to 1,161 s each on 16 vCPUs (Intel Xeon).", "melt and quench of the insulator on the channel with PET-MAD, 10 runs (286 atoms): 1,241 to 1,899 s each on 16 vCPUs (AMD EPYC).", "r²SCAN relaxation of the stack in the DFT code, 10 runs (376 atoms): 629 to 1,102 s each on 16 vCPUs (Intel Xeon)."]}